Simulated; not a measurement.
{"material": "amorphous Si₆₃Ca₃₇ oxynitride with 40% N", "family": "silicate glasses and oxynitrides", "design": {"base": "Si", "second": "Ca", "second_percent": 37, "third": null, "third_percent": 0, "fourth": null, "fourth_percent": 0, "nitrogen": 40}, "nominal_atomic_percent": {"Ca": 15.69, "N": 23.04, "O": 34.56, "Si": 26.71}, "method": "One cell of this glass, which learned potentials quenched from the melt and DFT then relaxed. One cell's values scatter about the glass's. Springs kept the hot anions from pairing. So fast a quench leaves more disorder than a real glass has, and the composition may really crystallise or unmix. VASP then calculated the cells in r²SCAN+rVV10 at one k-point, without spin. A cell counts as relaxed if no force is over 0.15 eV/Å. A learned potential proposes how the ions follow a strain or a field, and directions in which it slides are pinned. That can leave one cell's modulus a fifth too high. The moduli are Voigt's averages, an upper bound. Neighbours are counted within 1.32 times the cation's usual distance to its three nearest anions, and their means are over the cations. The mean bond length averages each kind of bond's median. The formation energy is from the elements' crystals and molecules, whose runs had their own cutoff and k-meshes, with no correction. The electrons' responses are plain r²SCAN's. The spectrum is of independent electrons on a finer mesh, with the empty bands raised by HSE06's shift. Tauc's line is fitted where α is 30,000 to 200,000 per cm, and no gap is given where it ends well below the cells' lowest transitions. The index is at 633 nm, from ε∞ in a finite field, with that spectrum's dispersion.", "check_against_measurements": {"summary": "Against measurements on dense films and bulk glasses of oxides and oxynitrides, this method's mean error, and its root-mean-square error in a change, were: density 1% low and 5% (45 cases); Young's modulus 18% low and 21% (29 cases); index 1% high and 3% (34 cases); dielectric constant κ 3% low and 37% (76 cases); Tauc gap 13% low and 23% (31 cases, and 1 with no value). Over amorphous materials of all sorts, they were 1% high and 2% for 50 bond lengths, and 1% high and 13% for 53 coordination numbers. No formation energy or thermal conductivity was compared.", "properties": {"density": {"bar": "met", "least_change_taken_as_resolved": "12%"}, "Young's modulus": {"bar": "missed, with an error in a change of 21% (23% among films), against a bar of 11% and 64% for predicting no change", "least_change_taken_as_resolved": "26%"}, "refractive index": {"bar": "missed, with an error in a change of 4.1% among films, against a bar of 3.5% and 19% for predicting no change", "least_change_taken_as_resolved": "7%"}, "dielectric constant κ": {"bar": "missed, with an error in a change of 37% (45% among films), against a bar of 15% and 90% for predicting no change", "least_change_taken_as_resolved": "57%"}, "Tauc gap": {"bar": "missed, with an error in a change of 23%, against a bar of 9% and 39% for predicting no change", "least_change_taken_as_resolved": "26%"}, "mean bond length": {"bar": "missed, with an error in a change of 2.7% among films, against a bar of 2% and 22% for predicting no change", "least_change_taken_as_resolved": "4%"}, "mean coordination number": {"bar": "missed, with an error in a change of 13% (15% among films), against a bar of 10% and 69% for predicting no change", "least_change_taken_as_resolved": "17%"}}}, "atoms_in_the_cell": {"Ca": 16, "N": 24, "O": 36, "Si": 28}, "density_g_per_cm3": 2.843, "youngs_modulus_gpa": 107.702, "mean_coordination": 4.75, "mean_bond_length_angstrom": 2.029, "formation_energy_ev_per_atom": -2.38, "bulk_modulus_gpa": 71.315, "shear_modulus_gpa": 43.14, "failures": [], "structure_from_the_learned_potential": {"cubic_cell_side_angstrom": 11.107, "positions_angstrom": {"Ca": [[10.649, 8.742, 1.683], [2.847, 3.236, 0.074], [10.445, 3.346, 10.825], [8.934, 3.712, 2.907], [9.618, 4.753, 5.83], [1.487, 6.062, 7.448], [2.765, 9.321, 1.509], [8.436, 0.471, 5.824], [3.237, 1.164, 3.676], [10.024, 7.972, 6.184], [0.709, 0.132, 10.324], [6.496, 8.482, 7.315], [6.318, 5.731, 4.752], [5.672, 6.097, 1.253], [8.951, 9.86, 9.049], [2.699, 9.466, 8.207]], "N": [[1.565, 7.764, 3.454], [5.254, 2.668, 3.292], [5.046, 6.658, 6.702], [5.094, 10.685, 7.535], [0.949, 11.102, 7.949], [7.676, 0.646, 8.39], [7.428, 3.107, 9.639], [3.372, 4.388, 7.022], [5.359, 1.051, 9.954], [0.541, 9.557, 5.368], [7.448, 3.758, 4.794], [9.725, 1.812, 1.549], [1.84, 5.557, 2.371], [10.912, 1.266, 6.042], [10.164, 6.196, 2.762], [6.353, 4.374, 7.293], [6.914, 1.649, 1.072], [6.28, 1.787, 5.885], [10.19, 1.951, 8.94], [7.864, 1.312, 3.579], [6.585, 9.551, 9.478], [5.145, 5.192, 9.224], [3.958, 1.237, 1.277], [1.243, 7.543, 0.276]], "O": [[8.472, 6.667, 4.944], [1.484, 2.73, 7.771], [0.732, 8.013, 8.518], [8.572, 7.794, 7.997], [5.325, 3.349, 0.417], [8.431, 10.506, 1.564], [2.747, 10.062, 3.68], [5.211, 8.308, 4.736], [10.169, 5.734, 7.723], [6.95, 8.364, 0.875], [0.828, 1.476, 3.345], [1.867, 2.878, 5.177], [4.893, 9.916, 0.485], [7.2, 9.727, 5.494], [3.716, 6.248, 4.399], [9.707, 10.099, 6.936], [8.58, 8.352, 2.882], [4.906, 10.993, 4.864], [4.036, 7.384, 2.095], [10.027, 6.857, 10.097], [7.909, 5.647, 9.329], [5.12, 7.469, 10.574], [2.83, 8.315, 5.875], [10.61, 9.328, 10.493], [1.034, 2.015, 0.625], [7.407, 5.928, 2.671], [8.506, 2.903, 7.129], [6.273, 9.808, 2.959], [10.484, 3.39, 4.369], [2.898, 10.75, 10.326], [3.353, 5.668, 0.07], [1.039, 4.726, 10.934], [0.437, 6.015, 5.16], [3.618, 1.61, 6.376], [3.164, 7.053, 8.797], [0.548, 10.746, 1.549]], "Si": [[1.885, 9.053, 4.582], [4.098, 6.386, 9.869], [8.684, 6.738, 3.318], [2.922, 6.735, 3.026], [7.079, 3.214, 6.348], [1.71, 5.952, 0.63], [8.259, 1.032, 1.966], [5.902, 8.896, 10.807], [2.681, 2.949, 6.625], [4.129, 7.383, 5.535], [4.774, 5.149, 7.457], [6.166, 11.084, 8.801], [0.22, 7.912, 10.053], [5.335, 2.154, 1.725], [6.748, 4.584, 8.953], [9.188, 6.504, 8.751], [0.292, 1.581, 7.754], [0.209, 1.213, 1.811], [4.996, 0.715, 6.318], [5.931, 9.756, 4.54], [0.553, 6.259, 3.54], [4.233, 0.252, 11.025], [6.637, 2.304, 4.189], [0.401, 2.245, 4.745], [0.084, 10.65, 6.522], [7.511, 9.29, 2.095], [6.368, 2.26, 10.677], [8.514, 2.061, 8.588]]}}, "structure_relaxed_by_dft": {"cubic_cell_side_angstrom": 11.098, "positions_angstrom": {"Ca": [[10.642, 8.734, 1.683], [2.849, 3.235, 0.107], [10.454, 3.333, 10.823], [8.911, 3.714, 2.898], [9.619, 4.754, 5.822], [1.469, 6.045, 7.451], [2.761, 9.326, 1.505], [8.438, 0.477, 5.823], [3.233, 1.163, 3.685], [10.03, 7.963, 6.194], [0.713, 0.121, 10.317], [6.508, 8.487, 7.288], [6.323, 5.715, 4.776], [5.677, 6.115, 1.265], [8.955, 9.858, 9.032], [2.687, 9.44, 8.205]], "N": [[1.563, 7.761, 3.453], [5.252, 2.655, 3.3], [5.04, 6.665, 6.707], [5.097, 10.675, 7.523], [0.941, 11.095, 7.945], [7.676, 0.65, 8.381], [7.421, 3.109, 9.633], [3.364, 4.402, 6.992], [5.351, 1.052, 9.943], [0.529, 9.552, 5.355], [7.457, 3.746, 4.791], [9.723, 1.801, 1.541], [1.835, 5.545, 2.376], [10.904, 1.272, 6.03], [10.156, 6.19, 2.775], [6.345, 4.379, 7.28], [6.92, 1.668, 1.073], [6.285, 1.782, 5.89], [10.189, 1.948, 8.937], [7.863, 1.296, 3.576], [6.589, 9.544, 9.46], [5.123, 5.178, 9.217], [3.955, 1.225, 1.284], [1.238, 7.535, 0.28]], "O": [[8.46, 6.667, 4.955], [1.482, 2.735, 7.749], [0.709, 8.001, 8.508], [8.576, 7.798, 7.997], [5.308, 3.343, 0.425], [8.425, 10.493, 1.544], [2.744, 10.063, 3.673], [5.218, 8.314, 4.746], [10.151, 5.724, 7.72], [6.946, 8.339, 0.864], [0.829, 1.465, 3.339], [1.866, 2.878, 5.157], [4.901, 9.909, 0.477], [7.212, 9.735, 5.474], [3.722, 6.253, 4.393], [9.699, 10.094, 6.928], [8.57, 8.343, 2.88], [4.908, 10.997, 4.848], [4.022, 7.391, 2.08], [10.012, 6.838, 10.105], [7.883, 5.654, 9.316], [5.103, 7.465, 10.562], [2.829, 8.325, 5.863], [10.594, 9.317, 10.491], [1.04, 2.005, 0.621], [7.4, 5.911, 2.686], [8.509, 2.915, 7.132], [6.267, 9.799, 2.941], [10.476, 3.4, 4.345], [2.898, 10.72, 10.319], [3.348, 5.656, 0.091], [1.035, 4.721, 10.924], [0.44, 6.018, 5.172], [3.617, 1.616, 6.358], [3.135, 7.021, 8.797], [0.552, 10.724, 1.544]], "Si": [[1.879, 9.051, 4.573], [4.084, 6.369, 9.874], [8.676, 6.734, 3.327], [2.917, 6.729, 3.021], [7.08, 3.213, 6.347], [1.706, 5.945, 0.639], [8.256, 1.027, 1.96], [5.9, 8.883, 10.783], [2.682, 2.958, 6.602], [4.128, 7.386, 5.534], [4.763, 5.157, 7.456], [6.163, 11.079, 8.793], [0.212, 7.898, 10.054], [5.333, 2.147, 1.732], [6.731, 4.578, 8.949], [9.172, 6.497, 8.754], [0.291, 1.584, 7.743], [0.21, 1.201, 1.808], [4.996, 0.716, 6.311], [5.934, 9.759, 4.525], [0.558, 6.25, 3.545], [4.23, 0.252, 11.015], [6.64, 2.291, 4.19], [0.396, 2.248, 4.73], [0.089, 10.645, 6.512], [7.506, 9.277, 2.078], [6.358, 2.26, 10.667], [8.512, 2.066, 8.59]]}}, "run_times": ["melt and quench on the learned potential PET-MAD-S 1.6 (with VASP's single points, to correct its pressure), 6 runs (97 to 104 atoms): 3,815 to 12,398 s each on 4 vCPUs (AMD EPYC, Intel Xeon).", "r²SCAN+rVV10 relaxation in VASP, 6 runs (97 to 104 atoms): 330 to 1,163 s each on 16 vCPUs (AMD EPYC, Intel Xeon).", "r²SCAN response to a field in VASP, 4 runs (97 to 104 atoms): 1,301 to 1,856 s each on 16 vCPUs (AMD EPYC).", "r²SCAN+rVV10 force constants in VASP, 4 runs (97 to 104 atoms): 461 to 786 s each on 16 vCPUs (AMD EPYC, Intel Xeon).", "r²SCAN+rVV10 elastic constants in VASP, 6 runs (97 to 104 atoms): 627 to 1,909 s each on 16 vCPUs (AMD EPYC, Intel Xeon).", "HSE06 levels in VASP, 4 runs (97 to 104 atoms): 148 to 250 s each on 16 vCPUs (AMD EPYC, Intel Xeon).", "r²SCAN optical spectrum in VASP, 4 runs (97 to 104 atoms): 697 to 888 s each on 16 vCPUs (AMD EPYC, Intel Xeon)."]}